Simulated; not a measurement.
{"formula": "Na2ZnPt2O6", "space_group": "C2/m", "property": "effective masses", "method": {"name": "r²SCAN without spin–orbit coupling or phonons, as the bare bands' conductivity masses, averaged over each edge's carriers at 300 K", "program": "The DFT code and BoltzTraP2 26.3.1"}, "notes": ["A carrier's mass is the harmonic mean over directions.", "The distance to the next band is the least at one k-point, among the states within 0.1 eV of the edge.", "Spin–orbit coupling on its heavy atoms can change the masses markedly.", "Coordinates of k are in the reciprocal axes of the conventional cell.", "The remaining notes are on the crystal's structure and ground state.", "The gap of an oxide of Zn, Cd, In or tetravalent Sn in r²SCAN is often half the real one."], "caution": "Some of these results are doubtful; see the notes after them.", "values": {"electron_mass_mₑ": 1.8, "electron_masses_by_direction_mₑ": {"along b": 1.3, "at 15° from [10−1]": 1.6, "at 12° from [101]": 3.1}, "electron_density_of_states_mass_mₑ": 2.9, "effective_density_of_conduction_states_at_300_K_per_cm3": 1.2e+20, "conduction_bottom_at": "near k = (0.71, 0, −0.33)", "distance_to_the_next_conduction_band_eV": 0.47, "hole_mass_mₑ": 4.7, "hole_masses_by_direction_mₑ": {"along b": 2.7, "normal to the bc plane": 5.1, "along c": 14}, "hole_density_of_states_mass_mₑ": 6.6, "effective_density_of_valence_states_at_300_K_per_cm3": 4.3e+20, "valence_top_at": "zone-boundary point k = (0, 1, 0)", "distance_to_the_next_valence_band_eV": 0.05}, "structure": {"cell": {"a": 5.308, "b": 9.346, "c": 5.592, "beta": 108}, "sites": [["Na", "4g", 0, 0.1626, 0], ["Zn", "2c", 0, 0, 0.5], ["Pt", "4h", 0, 0.3346, 0.5], ["O", "4i", 0.2743, 0, 0.308], ["O", "8j", 0.2336, 0.1754, 0.6949]], "relaxed_in": "r²SCAN", "starting_structure": "a calculated one from the Alexandria database"}, "ground_state": {"method": "r²SCAN", "program": "dft", "energy_above_hull_meV_per_atom": 0, "magnetic_order": "none"}, "notes_on_the_results": {"on_the_method": {"known_error": "We have no test on bands as narrow as its holes', whose masses depend strongly on the functional, and whose real carriers often hop as small polarons."}}, "run_times": {"this_property": ["r²SCAN single point with band energies, 2 runs (11 atoms, 80 k-points): 12 s (bands at 2 k-points) and 23 s (bands at 129 k-points) on 4 vCPUs (Intel Xeon).", "r²SCAN single point with band energies, 4 runs (11 atoms, 80 k-points): from 9 s (bands at 320 k-points) to 18 s (bands at 251 k-points) on 16 vCPUs (Intel Xeon), summing to 54 s.", "BoltzTraP2, band interpolation and Boltzmann transport (11 atoms, 7 bands, 625 irreducible k-points): 12 s on 4 vCPUs (AMD EPYC).", "Together these used 18 vCPU-minutes."]}}